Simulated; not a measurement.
{"formula": "CsTi2Cl7", "space_group": "P2_1/m", "property": "magnetic ground state among collinear orders", "method": {"name": "r²SCAN+U+rVV10 (U = 1.4 eV on Ti)", "program": "dft", "known_error": "On oxides and halides with a U in our tests, it told rightly whether a magnet has a net moment or is an antiferromagnet in 158 of 184, missed measured ordered moments by 0.3 μB on average, and gave an order to 10 of 11 that really have none. Its competing phases and elements may have used one too. Put on one zero, their energies agreed within 0.13 meV per atom in nine of ten, but about one magnetic run in fifty ended in another state."}, "notes": ["The moments are spins alone, and a site's is that within a sphere whose radius is about 0.4 of its atom's shortest bond.", "In our tests on five chlorides and bromides, the gap in r²SCAN with a U was up to 1.5 eV too narrow.", "A U can give moments to a compound with one d electron that really has none, as it does the metal SrVO₃, and VO₂, whose ions really pair."], "caution": "Some of these results are doubtful; see the notes after them.", "values": {"magnetic_order": "antiferromagnetic", "kind_of_order_is_decided_in_this_method": true, "net_moment_μB_per_formula_unit": 0.0, "site_moments_μB": {"Ti": [0.79, -0.79]}, "list_of_orders": [{"order": "the ground state's order (spins opposed in none of the Ti–Ti pairs at 3.27 Å, all at 3.59 Å, all at 5.84 Å and all at 6.10 Å)", "energy_meV_per_magnetic_atom": -5.2}, {"order": "spins opposed in none of the Ti–Ti pairs at 3.27 Å, all at 3.59 Å, none at 5.84 Å and all at 6.10 Å", "energy_meV_per_magnetic_atom": -5.2}, {"order": "spins opposed in none of the Ti–Ti pairs at 3.27 Å, all at 3.59 Å, all at 5.84 Å and none at 6.10 Å", "energy_meV_per_magnetic_atom": -5.1}, {"order": "spins opposed in none of the Ti–Ti pairs at 3.27 Å, all at 3.59 Å, none at 5.84 Å and none at 6.10 Å", "energy_meV_per_magnetic_atom": -5.1}, {"order": "spins opposed in all of the Ti–Ti pairs at 3.27 Å, all at 3.59 Å, none at 5.84 Å and none at 6.10 Å", "energy_meV_per_magnetic_atom": -4.8}, {"order": "parallel spins", "energy_meV_per_magnetic_atom": 0}]}, "structure": {"cell": {"a": 6.27, "b": 11.711, "c": 7.209, "beta": 90.96}, "sites": [["Cs", "2e", 0.0585, 0.25, 0.3627], ["Ti", "4f", 0.4054, 0.1102, 0.8546], ["Cl", "2e", 0.1062, 0.25, 0.8644], ["Cl", "2e", 0.5621, 0.25, 0.6363], ["Cl", "2e", 0.5544, 0.25, 0.0891], ["Cl", "4f", 0.2503, 0.004, 0.6264], ["Cl", "4f", 0.2647, 0.5006, 0.1132]], "relaxed_in": "r²SCAN+U+rVV10 (U = 1.4 eV on Ti)", "starting_structure": "a calculated one from the Materials Project"}, "ground_state": {"method": "r²SCAN+U+rVV10", "program": "dft", "energy_above_hull_meV_per_atom": 7}, "notes_on_the_results": {"notes": ["By their coarse meshes of k-points, the list's energies can be several meV off.", "The crystal lies 7 meV per atom above another structure of this formula, a measured one (COD 1540763) in space group P2/c.", "Spins are parallel out to 3.27 Å, and opposed in all of the Ti–Ti pairs at 3.52 Å. The spins form alternating (101) layers, 2.2 to 2.4 Å apart.", "This is the lowest state found from 18 collinear starts. The list's distances and energies, per Ti, are from rougher runs with fewer k-points, on the structure relaxed from parallel spins. With the two compared states relaxed and with the full k-points, this state lies 8.6 meV per Ti below parallel spins. The list leaves out further states, from −4.8 up.", "The electrons with a U may settle in several states, and this is the lowest that a search found in this cell. A run that starts from free atoms' orbitals, with high parallel spins, ends instead in another insulating state. That lies 12 meV per atom above the lowest state that a search of the orbitals finds, with both on a starting guess that a learned potential had relaxed and DFT hadn't."]}}